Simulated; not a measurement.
{"formula": "Ba6AmO8", "space_group": "Fm-3m", "property": "relaxed structure and formation energy", "method": {"name": "r²SCAN", "program": "dft", "known_error": "On compounds of Pa to Cm in our tests, with or without rVV10, it missed over 50 measured formation enthalpies by 0.07 to 0.08 eV per atom and 147 volumes by 2.2% on average."}, "notes": ["DFT took every step of the relaxation. No distortion of lower symmetry was looked for, except any that an order of spins or orbitals brings, so the crystal may be unstable against one.", "The values with spin–orbit coupling rest on a further run, with no atom moved and the spins started along c. All the others leave it out. With Pa to Cm we haven't tested the coupling's effect on the formation energy against measurement, and it can differ much between functionals and between programs.", "The hull is built from a list of measured and predicted phases of these elements, in the same method. Most of those were relaxed by a learned potential and then loosely by DFT, which in a few left the potential's cell as it was.", "In our tests the cohesive energies of Th to Cm missed by up to 1 eV per atom.", "The density takes Am's mass number as 243.", "A label such as O1 counts that element's sites, in the structure's order.", "The formation energy is relative to bcc Ba, distorted double hcp Am (antiferromagnetic in r²SCAN, unlike the real metal) and O₂ molecules.", "Our list of phases has no other structure of this formula, so none was compared.", "Nearly all the compounds of Am from which the hull is built are copies of like elements' compounds, so a missing competing phase is likelier than usual.", "A partly filled 5f shell has several states in r²SCAN, and a calculation can end in one that is up to 0.1 eV per atom above the lowest, with another gap and another ranking of the magnetic orders. In our tests against measurement, r²SCAN bound trivalent americium too weakly, by about 0.8 eV for each Am atom, and tetravalent by 0.4. So it can make americium divalent where it really isn't.", "The moments on americium are the spins alone, without the orbital moment, which opposes the spin and is usually as large or larger. The real moments on americium, and their order, may be quite different, or they may vanish.", "Americium has no stable isotope, so this crystal is radioactive.", "r²SCAN can choose the wrong magnetic order, or give one to a crystal that really has none."], "values": {"formation_energy_eV_per_atom": -2.841, "energy_above_hull_meV_per_atom": 26, "cohesive_energy_eV_per_atom": 5.32, "band_gap_eV": 0.85, "gap_is_direct": false, "least_direct_gap_eV": 0.97, "density_g_per_cm3": 6.14, "volume_Å3_per_atom": 21.55, "magnetic_order": "ferromagnetic", "kind_of_order_is_decided_in_this_method": true, "net_moment_μB_per_formula_unit": 5.0, "formation_energy_with_spin_orbit_eV_per_atom": -2.868, "band_gap_with_spin_orbit_eV": 0.79, "dimensions_of_bonding": 3, "is_polar": false, "nearest_neighbours_Å": {"Am–O": 2.26, "Ba–O": 2.72}, "neighbours": {"Ba": "6 O (2 at 2.72 and 4 at 2.76 Å) [BaO₆ octahedron, angles 71 to 109°]", "Am": "6 O at 2.26 Å [AmO₆ octahedron]", "O1": "6 Ba at 2.72 Å", "O2": "1 Am at 2.26 Å and 4 Ba at 2.76 Å"}, "shortest_distances_of_other_pairs_Å": {"Ba–Ba": 3.85, "Ba–Am": 3.85}, "lowest_mixture_of_other_formulas": [{"formula": "BaO", "space_group": "Fm-3m", "share_of_atoms": 0.533, "formation_energy_eV_per_atom": -2.759, "structure_is_from": "the Materials Project"}, {"formula": "Ba2AmO4", "space_group": "Pbam", "share_of_atoms": 0.467, "formation_energy_eV_per_atom": -2.989, "structure_is_by_analogy": true}], "energy_above_that_mixture_meV_per_atom": 26}, "structure": {"cell": {"a": 10.895}, "sites": [["Ba", "24d", 0, 0.25, 0.25], ["Am", "4a", 0, 0, 0], ["O", "8c", 0.25, 0.25, 0.25], ["O", "24e", 0.2077, 0, 0]], "relaxed_in": "r²SCAN", "before_relaxation": {"source": "a guess, made by putting other elements into another crystal's structure, with its cell estimated from like compounds, by learned potentials and a fit to DFT's volumes", "left_out_as_compressed": true, "compared_with": "the relaxed cell, which is over 3% larger"}}, "notes_on_the_results": {"notes": ["Through its 6 O, Ba shares edges with 8 Ba and 2 Am, and corners with 6 Ba (Ba–O–Ba 161 to 180°). Through its 6 O, Am shares edges with 12 Ba.", "The relaxed crystal is itself among the listed phases, one built by analogy with a form of Ba₆PuO₈.", "A distortion to a lower symmetry strains the crystal by up to 0.7% and shifts atoms by up to 0.06 Å, which is averaged out in the structure that is given. Before that averaging, Am has 6 O (4 at 2.23 and 2 at 2.34 Å).", "The band gap is indirect, from Γ to a point near k = (0.53, 0.53, 0). Both edges of the gap belong to the majority spin. The least direct gap within one spin lies at a point near k = (0.4, 0.38, 0). r²SCAN puts the filled 5f levels of americium too high and the empty ones too low, so the real gap may be much wider than r²SCAN's, as it was by 1.5 to 2 eV in our tests of three dioxides. Here k is in the reciprocal axes of the conventional cell."]}, "run_times": {"relaxation_and_ground_state": ["r²SCAN single point, 9 runs (15 atoms, spin-polarised): from 19 s (4×4×4 k-mesh, light settings) to 42 s (5×5×5 k-mesh) on 4 vCPUs, summing to 4.5 min.", "r²SCAN single point, 8 runs (spin-polarised): from 13 s (30 atoms, 32 k-points, light settings) to 40 s (30 atoms, 64 k-points) on 16 vCPUs (Intel Xeon), summing to 4.4 min.", "r²SCAN relaxation, 3 runs (spin-polarised): from 60 s (15 atoms, 75 k-points, 8 steps) to 83 s (30 atoms, 64 k-points, 6 steps) on 16 vCPUs, summing to 3.4 min.", "r²SCAN single point with band energies, 3 runs (15 atoms, 5×5×5 k-mesh, spin-polarised): from 23 s (bands at 60 k-points) to 26 s (bands at 15 k-points) on 16 vCPUs (Intel Xeon), summing to 73 s.", "r²SCAN single point with band energies (15 atoms, 75 k-points, bands at 11 k-points, spin-polarised): 49 s on 4 vCPUs (Intel Xeon).", "r²SCAN+SOC single point with band energies (15 atoms, 75 k-points, bands at 11 k-points): 2.0 min on 16 vCPUs (Intel Xeon).", "Together these used 3.3 vCPU-hours."]}}